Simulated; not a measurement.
{"formula": "WB", "space_group": "I4_1/amd", "property": "core-level binding energy in X-ray photoemission", "of": {"line": "W 4f7/2"}, "method": {"name": "HSE06 without the valence electrons' spin–orbit coupling, with a core electron lifted to the Fermi level on one atom in a supercell of 72 atoms, and the valence electrons relaxed (ΔSCF)", "program": "dft", "known_error": "In our tests without moments, this calculation in HSE06 put 15 measured lines of elements past Ti too low by 0.4 to 2.8 eV, so only differences between one element's crystals should be set against measurements."}, "notes": ["The energies are the calculation's own, with no measured line to set their scale. In the supercell, the DFT code's search for a lower state of the electrons was off. Satellites, vibrations and surfaces are left out."], "structure": {"origin_choice": 2, "cell": {"a": 3.129, "c": 16.891}, "sites": [["W", "8e", 0, 0.25, 0.0719], ["B", "8e", 0, 0.25, 0.2188]], "relaxed_in": "r²SCAN", "starting_structure": "a measured one from the Crystallography Open Database"}, "values": {"binding_energy_from_the_fermi_level_eV": 31.81, "counted_from": "the Fermi level"}, "ground_state": {"method": "r²SCAN", "program": "dft", "energy_above_hull_meV_per_atom": 0, "magnetic_order": "none"}, "notes_on_the_results": {"notes": ["The same calculation in plain r²SCAN gives 32.39 eV. Part of that difference is the core's own, and alike in all of the element's crystals."]}, "run_times": {"this_property": ["HSE06 single point (8 atoms, 288 k-points): 33 min on 16 vCPUs (AMD EPYC).", "HSE06 ΔSCF core-level binding energy from a ground state and a spin-polarised core-hole run (72 atoms, 32 k-points): 18 min on 32 vCPUs (AMD EPYC).", "r²SCAN single point (8 atoms, 288 k-points): 4 s on 4 vCPUs (AMD EPYC).", "r²SCAN ΔSCF core-level binding energy from a ground state and a spin-polarised core-hole run (72 atoms, 32 k-points): 1.8 min on 16 vCPUs (AMD EPYC).", "Together these used 19 vCPU-hours."]}}